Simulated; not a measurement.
{"formula": "ZrRu", "space_group": "Pm-3m", "property": "relaxed structure and ground state", "method": {"name": "revPBE+D3", "program": "dft", "in_general": "The crystal is relaxed with density functional theory in a plane-wave PAW code, using revPBE+D3, with spin. That is revPBE, a GGA functional, with the D3(BJ) correction for dispersion forces. DFT starts from a learned potential's guess (PET-MAD or PET-OMat) where that lies near the starting structure, and from the starting structure too where the guess goes far. A few collinear magnetic orders are tried wherever a moment survives, and the relaxation keeps the starting symmetry unless such an order lowers it. All this is at 0 K, for perfectly ordered crystals, without zero-point energy, spin–orbit coupling or a Hubbard U."}, "values": {"volume_Å3_per_atom": 16.71, "density_g_per_cm3": 9.56, "formation_energy_eV_per_atom": -0.675, "band_gap_eV": 0.0, "magnetic_order": "none"}, "structure": {"cell": {"a": 3.221}, "sites": [["Zr", "1a", 0, 0, 0], ["Ru", "1b", 0.5, 0.5, 0.5]], "relaxed_in": "revPBE+D3", "starting_structure": "a measured one from the Crystallography Open Database", "before_relaxation": {"space_group": "Pm-3m", "cell": {"a": 3.25}, "sites": [["Zr", "1a", 0, 0, 0], ["Ru", "1b", 0.5, 0.5, 0.5]]}}, "measured": ["Measured at an unlisted temperature: a = 3.250 Å (Zeitschrift für Metallkunde 54, 455, 1963; COD 1539013). The relaxed volume is 2.6% smaller."], "notes_on_the_results": {"notes": ["Relaxed ZrRu: space group Pm-3m, 2 atoms in the primitive cell, 16.71 Å³ per atom, 9.56 g/cm³", "Neighbours: Zr has 8 Ru at 2.79 Å and 6 Zr at 3.22 Å. Ru has 8 Zr at 2.79 Å and 6 Ru at 3.22 Å.", "Formation energy: −0.675 eV per atom, from hcp Zr (space group P6_3/mmc) and hcp Ru (space group P6_3/mmc).", "Magnetism: no moments. No lower state came from starting with parallel spins.", "Band gap (revPBE+D3): none, so it is a metal. Its electrons could fill whole bands, but these overlap the next by at least 1.64 eV. The density of states at the Fermi level, averaged over about 0.1 eV, is 0.27 per eV per atom."]}, "run_times": {"this_calculation": ["revPBE+D3 single point, 4 runs (2 atoms): from 1 s (256 k-points, spin-polarised) to 4 s (1,458 k-points, spin-polarised, light settings) on 4 vCPUs, summing to 10 s.", "revPBE+D3 relaxation, 2 runs (2 atoms): 9 s (2,916 k-points, 7 steps) and 10 s (6,912 k-points, 4 steps) on 4 vCPUs.", "revPBE+D3 single point with band energies (2 atoms, 1,372 k-points, bands at 231 k-points): 1 s on 4 vCPUs (AMD EPYC).", "s-dftd3, D3 dispersion energies at several volumes (2 atoms): 1 s on 4 vCPUs (AMD EPYC).", "Together these used 2.1 vCPU-minutes."]}}